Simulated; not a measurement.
{"formula": "Cr2RuC", "space_group": "R3m", "property": "plasma frequency and Fermi velocity", "method": {"name": "r²SCAN", "program": "The DFT code and BoltzTraP2 26.3.1", "known_error": "In our tests on 28 metals, its plasma frequencies missed the measured ones by 13% in the median and were mostly too high, most of all in the magnets Fe and FeSn, at 1.7 and 2.6 times the measured."}, "notes": ["BoltzTraP2 interpolated the bands from 648 irreducible k-points. The sums over the Fermi surface are at 300 K, without spin–orbit coupling, averaged over magnetic domains. The plasma frequency is Drude's, unscreened. All electrons are taken to have one mean free path λ, which isn't calculated. Correlations that make electrons heavier are left out.", "These are the figures of the magnetic order that is given, and can change much with that order.", "The remaining notes are on the crystal's structure and ground state.", "r²SCAN puts the magnetic metals Cr, Fe and Co too low in energy beside many of their compounds, so one that has been made can seem unstable, most of all where that element is among its competing phases.", "r²SCAN can give a metal moments that are too large, or that the real one lacks, and can choose the wrong order."], "caution": "The crystal's structure or ground state is in some doubt; see the notes after the results.", "structure": {"cell": {"a": 2.782, "c": 19.197}, "sites": [["Cr", "3a", 0, 0, 0], ["Cr", "3a", 0, 0, 0.2164], ["Ru", "3a", 0, 0, 0.4411], ["C", "3a", 0, 0, 0.6064]], "relaxed_in": "r²SCAN", "starting_structure": "a calculated one from the Alexandria database"}, "values": {"plasma_frequency_eV": 3.34, "rms_fermi_velocity_1e5_m_per_s": 2.5, "resistivity_times_mean_free_path_1e-16_ohm_m2": 12.1, "lowest_plasma_frequency_eV": 2.39, "highest_plasma_frequency_eV": 3.73, "resistivity_times_mean_free_path_along_best_axis_1e-16_ohm_m2": 9.95, "resistivity_times_mean_free_path_along_worst_axis_1e-16_ohm_m2": 21.5}, "ground_state": {"method": "r²SCAN", "program": "dft", "energy_above_hull_meV_per_atom": 70, "magnetic_order": "antiferromagnetic"}, "notes_on_the_results": {"notes": ["The plasma frequency is 3.73 eV in the ab plane and 2.39 along c, with a root mean square of 3.34. On their own k-mesh, these sums have 0.73 states per eV and atom at the Fermi level.", "The resistivity times λ is 9.95 × 10⁻¹⁶ Ω m² in the ab plane and 21.5 along c, with a harmonic mean of 12.1.", "The remaining notes are on the crystal's structure and ground state.", "In its magnetic order, a distortion strains the crystal by up to 0.2% and shifts atoms by up to 0.01 Å, which is averaged out in the structure that is given."]}, "run_times": {"this_property": ["r²SCAN single point with band energies, 3 runs (8 atoms, 1,050 k-points, spin-polarised): from 25 s (bands at 234 k-points) to 50 s (bands at 320 k-points) on 16 vCPUs (AMD EPYC), summing to 2.1 min.", "BoltzTraP2, band interpolation and Boltzmann transport, 2 runs (8 atoms, 18 bands): 8 s (234 irreducible k-points) and 11 s (648 irreducible k-points) on 4 vCPUs (AMD EPYC).", "Together these used 34 vCPU-minutes."]}}